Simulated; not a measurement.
{"formula": "Ni6IrPt", "space_group": "P4/mmm", "property": "optical response and colour of a metal", "method": {"name": "r²SCAN", "program": "dft", "known_error": "In our tests on 21 metals, its reflectance near 633 nm missed the measured one by 4 percentage points in the median, but by 19 to 28 in copper, TiN and AuAl₂, and in an earlier test by 38 in VN."}, "notes": ["The spectrum is that of independent particles, without local fields or spin–orbit coupling. The free electrons' damping isn't calculated, but taken as 0.1 eV. The transitions between bands are smeared by 0.1 eV, and their lifetimes, which would smooth peaks and dips, are left out.", "A reflectance is a flat surface's at normal incidence, and the colour is that of its mirror reflection in daylight. They and ε are means over polarisations. The film is free-standing and has that mean ε, and the sunlight is AM1.5G. The sphere is far smaller than the wavelength, and a value for a range is a mean over photon energy.", "These are the figures of the magnetic order that is given, and can change much with that order. The plasma energy and colour can be far off if the moments are false.", "The lowest plasmon is taken as the first energy at which ε₁ rises through zero with an ε₂ under 2, or under 5 if that zero is sharp.", "The remaining notes are on the crystal's structure and ground state.", "The magnetic orders were compared without spin–orbit coupling, which is strong on Ir, and can change which is lowest.", "r²SCAN can give a metal moments that are too large, or that the real one lacks, and can choose the wrong order."], "values": {"unscreened_plasma_energy_of_free_electrons_eV": 6.02, "least_unscreened_plasma_energy_over_polarisations_eV": 5.83, "polarisation_of_plasmon_and_onset": "none, as they are those of the mean ε", "lowest_plasmon_eV": null, "interband_onset_eV": null, "reflectance_percent": {"450 nm": 69, "550 nm": 69, "633 nm": 69, "650 nm": 69}, "permittivity_at_633_nm": {"ε1": -14, "ε2": 27}, "interband_ε2": {"0.5 eV": 90, "0.75 eV": 45, "1 eV": 40, "1.25 eV": 39, "1.5 eV": 32, "2 eV": 26, "3 eV": 12, "5 eV": 5.2}, "plasmonic_quality_−ε1/ε2_at_633_nm": 0.52, "colour_CIELAB": {"L*": 87, "a*": 0, "b*": 0, "C*": 1}, "sunlight_absorbed_by_an_opaque_piece_percent": 27, "daylight_through_a_10_nm_film_percent": 16, "width_of_hyperbolic_range_eV": 0.0, "absorption_of_a_small_sphere_in_water_um2_per_um3": {"400 to 700 nm": 12, "700 to 1350 nm": 3.3}, "mean_interband_ε2_from_800_to_2500_nm": 44}, "structure": {"cell": {"a": 3.611, "c": 7.222}, "sites": [["Ni", "1a", 0, 0, 0], ["Ni", "1b", 0, 0, 0.5], ["Ni", "4i", 0, 0.5, 0.2465], ["Ir", "1c", 0.5, 0.5, 0], ["Pt", "1d", 0.5, 0.5, 0.5]], "relaxed_in": "r²SCAN", "starting_structure": "a calculated one from the Alexandria database"}, "ground_state": {"method": "r²SCAN", "program": "dft", "energy_above_hull_meV_per_atom": 21, "magnetic_order": "ferromagnetic"}, "notes_on_the_results": {"notes": ["The free electrons' plasma energy is 6.02 eV (6.1 across c and 5.8 along c). The mean ε₁ first rises through zero at 8.57 eV, but with an ε₂ of 3.0 that is too damped to count as a plasmon. With such a loss a zero counts only if its width is under a fifth of its energy, and this one's width is more than that energy. The mean ε has no plasmon up to 24 eV.", "The mean ε₂ of the transitions between bands is already over 1 at 0.3 eV, the lowest energy that is looked at, so no onset is given.", "The absorption of a small sphere of it in water has no strong, clear peak between 0.5 and 5 eV, but rises to 100 μm² per μm³ by 5 eV. The sphere's plasmon needs ε₁ near −3.5 and a small ε₂."]}, "run_times": {"this_property": ["r²SCAN single point with independent-particle optics (8 atoms, 968 k-points, 484-point k-mesh for the optics, 147 bands, k·p interpolation between the k-points, spin-polarised): 4.8 min on 4 vCPUs (Intel Xeon)."]}}